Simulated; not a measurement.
{"formula": "YO(OH)", "space_group": "P2_1/m", "property": "pair of antisites", "of": {"defect": "H and O on each other's sites", "ends_as": "another defect, in which an exchanged atom lies far from the site that it was given", "charge": 0}, "method": {"name": "r²SCAN supercell, relaxed in a fixed cell", "program": "dft", "known_error": "It wasn't checked against measurement; in our tests larger cells changed it by up to 0.52 eV, and may change it by more where the two atoms aren't neighbours or leave their sites."}, "notes": ["Two nearby atoms of unlike elements, from among H and O, were exchanged in a supercell of 96 atoms that repeats every 11.1 Å, and all atoms were relaxed in the fixed cell.", "Only the neutral defect was calculated, though in a crystal with a gap a charged one may cost less.", "An element's sites are numbered in the order in which the structure lists them.", "The remaining notes are on the crystal's structure and ground state.", "The gap in r²SCAN is typically 20 to 30% too narrow, by our tests."], "caution": "The crystal's structure or ground state is in some doubt; see the notes after the results.", "structure": {"cell": {"a": 4.302, "b": 3.639, "c": 5.965, "beta": 108.96}, "sites": [["Y", "2e", 0.1681, 0.25, 0.3111], ["O", "2e", 0.734, 0.25, 0.4493], ["O", "2e", 0.7497, 0.25, 0.9381], ["H", "2e", 0.5198, 0.25, 0.9219]], "relaxed_in": "r²SCAN", "starting_structure": "a calculated one from the Materials Project"}, "values": {"energy_to_exchange_two_nearby_atoms_eV": 5.22}, "ground_state": {"method": "r²SCAN", "program": "dft", "energy_above_hull_meV_per_atom": 0, "magnetic_order": "none"}, "notes_on_the_results": {"notes": ["The cheapest pair that stays exchanged is H–O1 (2.80 Å), whose exchange takes 5.22 eV.", "The exchanged O ends 0.7 Å from the site that it was given, so the energy is that of what the swap turns into, and not of a plain pair of antisites. The distances that shorten by 0.4 Å or more, to under 3.6 Å, are 1 O–Y from 2.87 to 2.28 Å, 1 H–O from 2.08 to 1.54 Å, 1 H–O from 2.45 to 1.98 Å, 1 H–O from 2.80 to 2.30 Å, 1 O–O from 3.76 to 3.24 Å, 1 H–O from 3.64 to 2.87 Å and 3 more, which may include new bonds. One O atom moves by 0.7 Å.", "The crystal's gap in r²SCAN is 4.78 eV, and the swap leaves 4.0 electrons in it, about 0.4 eV above the valence band.", "A learned potential (PET-OMat) finds the crystal itself ready to distort, which may be its own error, so DFT started from the undistorted crystal. Other minima weren't looked for, and one may be lower. Also relaxed: H–O2 (2.45 Å), 0.31 eV higher; H–O1 (2.98 Å), 0.63 eV higher. H–O2 (0.96 Å) doesn't count, since on relaxing one of the two atoms goes back to its own site. But the exchange of H–O2 (0.96 Å) then leaves another defect, with an atom of H 2.0 Å from the nearest H site. That takes only about 0.9 eV, on the relaxation's k-points and with no further check, so the crystal may disorder more easily than its swap suggests. The relaxation kept any symmetry that the pair has, which may be all that stops its atoms from going back.", "The remaining notes are on the crystal's structure and ground state.", "Learned potentials relaxed some other structures of this formula and put them higher, and DFT didn't calculate them, so one may still be lower."]}, "run_times": {"this_property": ["The learned potential PET-OMat, relaxations of a supercell with an antisite pair, 2 runs (96 atoms): 69 s (3 defect positions) and 2.5 min (1 defect position) on 16 vCPUs.", "r²SCAN relaxation in a fixed cell, 6 runs (96 atoms, 8 k-points): from 27 s (5 steps) to 94 s (18 steps) on 16 vCPUs (AMD EPYC), summing to 5.0 min.", "r²SCAN single point, 10 runs (96 atoms): from 29 s to 36 s (both of those: 8 k-points, spin-polarised) on 16 vCPUs (AMD EPYC), summing to 5.4 min.", "r²SCAN single point, 2 runs (8 atoms): 6 s (192 k-points) and 8 s (96 k-points) on 4 vCPUs (AMD EPYC).", "Together these used 3.8 vCPU-hours.", "Its runs, timed or not, include those on the perfect crystal."]}}